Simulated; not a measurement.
{"formula": "La4C7", "space_group": "P2_1/c", "property": "relaxed structure and formation energy", "method": {"name": "r²SCAN", "program": "dft", "known_error": "On alloys and other crystals with few anions or none in our tests, it missed measured formation enthalpies by 0.05 eV per atom and volumes by 1.5% on average. Its competing phases and elements may have used any of our builds. Put on one zero, their energies agreed within 0.13 meV per atom in nine of ten, but about one magnetic run in fifty ended in another state."}, "notes": ["A learned potential took the relaxation's first steps, and DFT finished it. No distortion of lower symmetry was looked for, except any that an order of spins or orbitals brings, so the crystal may be unstable against one.", "The hull is built from a list of measured and predicted phases of these elements, in the same method. Most of those were relaxed by a learned potential and then loosely by DFT, which in a few left the potential's cell as it was.", "A label such as La1 counts that element's sites, in the structure's order."], "structure": {"cell": {"a": 4.014, "b": 13.63, "c": 14.331, "beta": 99.06}, "sites": [["La", "4e", 0.1223, 0.197, 0.2856], ["La", "4e", 0.1121, 0.0392, 0.8785], ["La", "4e", 0.2823, 0.0189, 0.6118], ["La", "4e", 0.2768, 0.741, 0.9875], ["C", "4e", 0.1571, 0.1242, 0.4524], ["C", "4e", 0.1756, 0.634, 0.8141], ["C", "4e", 0.2355, 0.1083, 0.0511], ["C", "4e", 0.3154, 0.6519, 0.7387], ["C", "4e", 0.3855, 0.6727, 0.6529], ["C", "4e", 0.4091, 0.1023, 0.1371], ["C", "4e", 0.421, 0.5848, 0.2772]], "relaxed_in": "r²SCAN", "before_relaxation": {"source": "a guess, made by putting other elements into another crystal's structure, and relaxing or resizing it with learned potentials", "space_group": "P2_1/c", "cell": {"a": 3.983, "b": 13.573, "c": 14.324, "beta": 98.93}, "sites": [["La", "4e", 0.1164, 0.1978, 0.2866], ["La", "4e", 0.1228, 0.0388, 0.8786], ["La", "4e", 0.2782, 0.0163, 0.6115], ["La", "4e", 0.2792, 0.739, 0.9874], ["C", "4e", 0.1714, 0.1246, 0.4526], ["C", "4e", 0.1761, 0.6302, 0.8138], ["C", "4e", 0.2463, 0.108, 0.0499], ["C", "4e", 0.3175, 0.6495, 0.7387], ["C", "4e", 0.3834, 0.6728, 0.6527], ["C", "4e", 0.4073, 0.103, 0.1374], ["C", "4e", 0.4307, 0.5852, 0.2761]]}}, "values": {"formation_energy_eV_per_atom": -0.325, "energy_above_hull_meV_per_atom": 0, "cohesive_energy_eV_per_atom": 6.6, "band_gap_eV": 0.83, "gap_is_direct": true, "least_direct_gap_eV": 0.83, "density_g_per_cm3": 5.49, "volume_Å3_per_atom": 17.6, "magnetic_order": "none", "dimensions_of_bonding": 3, "is_polar": false, "nearest_neighbours_Å": {"C–C": 1.32, "La–C": 2.57}, "neighbours": {"La1": "9 C at 2.57 to 3.12 Å and 9 La at 3.77 to 4.08 Å [1 more C at 3.53 Å]", "La2": "9 C at 2.62 to 3.10 Å and 7 La at 3.84 to 4.01 Å [3 more C at 3.33 to 3.42 Å]", "La3 and La4": "7 C at 2.60 to 3.22 Å and 10 La at 3.66 to 4.15 Å [more C from 3.71 Å]", "C1": "6 La (5 at 2.57 to 2.80 and 1 at 3.22 Å)", "C2, C3 and C7": "1 C at 1.32 to 1.33 Å and 4 La at 2.62 to 2.95 Å", "C4": "2 C at 1.32 and 1.33 Å (167° apart) and 4 La (2 at 2.69, 1 at 3.06 and 1 at 3.12 Å)", "C5": "1 C at 1.33 Å and 5 La at 2.62 to 2.94 Å", "C6": "2 C at 1.32 and 1.33 Å (173° apart) and 4 La at 2.76 to 3.17 Å"}, "lowest_mixture_of_other_formulas": [{"formula": "LaC2", "space_group": "C2/c", "share_of_atoms": 0.818, "formation_energy_eV_per_atom": -0.324, "structure_is_from": "Alexandria"}, {"formula": "LaC", "space_group": "P-1", "share_of_atoms": 0.182, "formation_energy_eV_per_atom": -0.287, "structure_is_from": "Alexandria"}], "energy_above_that_mixture_meV_per_atom": -7}, "notes_on_the_results": {"notes": ["Through its 7 to 9 C, each La shares faces with 0 to 3 La, edges with 9 to 13 La, and corners with 2 to 5 La.", "The formation energy is relative to double hcp La and graphite.", "The LaC₂ in the mixture lies 2 meV per atom below a measured form, which is in space group I4/mmm (COD 4124622).", "An estimate puts this formula's other structure higher. It rests on a stored DFT result in the DFT code's r²SCAN+rVV10, shifted by a fit to the scale of the DFT code's r²SCAN. Only the shift depends on a structure that a learned potential relaxed.", "The relaxed crystal is itself among the listed phases, one built by analogy with a form of Y₄C₇.", "No moments survive from a start with parallel spins.", "The band gap is direct, at a point near k = (0.5, 0, −0.17). The conduction bands are as low at a point near k = (0.05, 0.01, 0.23), to within 0.01 eV. Here k is in the reciprocal axes of the conventional cell.", "At its size, the gap in r²SCAN is typically 20 to 40% too narrow, by our tests, and can be under half the real one."]}, "run_times": {"relaxation_and_ground_state": ["The learned potential PET-MAD, first guess at the structure, which DFT may not use (44 atoms): 11 s on 4 vCPUs (Intel Xeon).", "r²SCAN single point, 3 runs (44 atoms): from 15 s (12 k-points, spin-polarised) to 26 s (64 k-points) on 16 vCPUs, summing to 60 s.", "r²SCAN relaxation (44 atoms, 28 k-points, 10 steps): 84 s on 16 vCPUs (Intel Xeon).", "r²SCAN single point with band energies, 3 runs (44 atoms, 32 k-points): from 34 s (bands at 15 k-points) to 60 s (bands at 93 k-points) on 16 vCPUs (AMD EPYC), summing to 2.2 min.", "Together these used 75 vCPU-minutes."]}}